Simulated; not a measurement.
{"formula": "CoPdPt2", "space_group": "R3m", "property": "relaxed structure and formation energy", "method": {"name": "r²SCAN", "program": "dft", "known_error": "On magnetic metals in our tests, it missed measured formation enthalpies by 0.08 eV per atom and volumes by 2% on average. Its competing phases and elements may have used any of our builds. Put on one zero, their energies agreed within 0.13 meV per atom in nine of ten, but about one magnetic run in fifty ended in another state."}, "notes": ["A learned potential took the relaxation's first steps, and DFT finished it. No distortion of lower symmetry was looked for, except any that an order of spins or orbitals brings, so the crystal may be unstable against one.", "The values with spin–orbit coupling rest on a further run, with no atom moved and the spins started along c. All the others leave it out.", "The hull is built from a list of measured and predicted phases of these elements, in the same method. Most of those were relaxed by a learned potential and then loosely by DFT, which in a few left the potential's cell as it was.", "In our tests the cohesive energies of 22 transition metals missed by 0.4 eV per atom on average, and a compound carries its elements' errors in proportion.", "The states at the Fermi level are averaged over about 0.1 eV.", "A label such as Pt1 counts that element's sites, in the structure's order.", "The formation energy is relative to ferromagnetic fcc Co (lower in r²SCAN than its usual form), fcc Pd (ferromagnetic in r²SCAN, unlike the real metal; the moments lower that metal by about 10 meV per Pd atom) and fcc Pt.", "r²SCAN puts the magnetic metals Cr, Fe and Co too low in energy beside many of their compounds, so one that has been made can seem unstable, most of all where that element is among its competing phases. In our tests, the formation energies of CoSb, Co₂P, Zr₂Co, HfCo₂, FeGe, FeSi and Cr₃Si lay about 0.1 to 0.2 eV per atom above measured ones, but those of Pt's alloys with Cr or Fe (CrPt₃, FePt, FePt₃ and Fe₃Pt) lay about as far below.", "r²SCAN can give a metal moments that are too large, or that the real one lacks, and can choose the wrong order."], "values": {"formation_energy_eV_per_atom": -0.092, "energy_above_hull_meV_per_atom": 41, "cohesive_energy_eV_per_atom": 5.14, "band_gap_eV": 0.0, "states_at_fermi_level_per_eV_per_atom": 0.99, "unenhanced_sommerfeld_coefficient_mJ_per_K2_per_mol_of_atoms": 2.34, "density_g_per_cm3": 16.12, "volume_Å3_per_atom": 14.31, "magnetic_order": "ferromagnetic", "kind_of_order_is_decided_in_this_method": true, "net_moment_μB_per_formula_unit": 3.21, "formation_energy_with_spin_orbit_eV_per_atom": -0.083, "band_gap_with_spin_orbit_eV": 0.0, "states_at_fermi_level_with_spin_orbit_per_eV_per_atom": 0.98, "dimensions_of_bonding": 3, "is_polar": true, "nearest_neighbours_Å": {"Co–Pt": 2.6, "Pd–Pd": 2.73}, "neighbours": {"Co": "6 Pt at 2.60 Å and 6 Co at 2.73 Å [anticuboctahedron]", "Pd": "6 Pd at 2.73 Å and 6 Pt (3 at 2.83 and 3 at 2.84 Å) [cuboctahedron]", "Pt1": "3 Co at 2.60 Å, 6 Pt at 2.73 Å and 3 Pd at 2.83 Å [cuboctahedron]", "Pt2": "3 Co at 2.60 Å, 6 Pt at 2.73 Å and 3 Pd at 2.84 Å [anticuboctahedron]"}, "lowest_mixture_of_other_formulas": [{"formula": "CoPd2Pt2", "space_group": "I4/mmm", "share_of_atoms": 0.625, "formation_energy_eV_per_atom": -0.106, "structure_is_from": "Alexandria"}, {"formula": "CoPt2", "space_group": "I4/mmm", "share_of_atoms": 0.375, "formation_energy_eV_per_atom": -0.152, "structure_is_from": "Alexandria"}], "energy_above_that_mixture_meV_per_atom": 32}, "structure": {"cell": {"a": 2.734, "c": 26.527}, "sites": [["Co", "3a", 0, 0, 0], ["Pd", "3a", 0, 0, 0.1668], ["Pt", "3a", 0, 0, 0.5889], ["Pt", "3a", 0, 0, 0.7446]], "relaxed_in": "r²SCAN", "before_relaxation": {"source": "a calculated one from the Alexandria database", "space_group": "R3m", "cell": {"a": 2.763, "c": 26.577}, "sites": [["Co", "3a", 0, 0, 0], ["Pd", "3a", 0, 0, 0.1669], ["Pt", "3a", 0, 0, 0.5889], ["Pt", "3a", 0, 0, 0.7447]]}}, "notes_on_the_results": {"notes": ["The crystal lies 41 meV per atom above another structure of this formula, one built by analogy with a form of CoNiPt₂, in space group P4/mmm. That structure has a formation energy of −0.133 eV per atom and 14.2 Å³ per atom, and is listed with 4 atoms in its primitive cell. On its own mesh of k-points, that structure's gap is zero in r²SCAN."]}, "run_times": {"relaxation_and_ground_state": ["The learned potential PET-OMat, first guess at the structure, which DFT may not use (4 atoms): 9 s on 4 vCPUs (AMD EPYC).", "r²SCAN single point, 7 runs: from 9 s (4 atoms, 784 k-points, light settings) to 24 s (4 atoms, 1,600 k-points, spin-polarised, light settings) on 4 vCPUs (Intel Xeon), summing to 2.0 min.", "r²SCAN single point, 6 runs (spin-polarised): from 20 s (16 atoms, 196 k-points, light settings) to 1.8 min (16 atoms, 1,444 k-points) on 16 vCPUs (Intel Xeon), summing to 6.1 min.", "r²SCAN relaxation (4 atoms, 784 k-points, spin-polarised, 5 steps): 47 s on 4 vCPUs (Intel Xeon).", "r²SCAN relaxation, 5 runs (spin-polarised): from 46 s (8 atoms, 336 k-points, 5 steps) to 3.2 min (16 atoms, 1,444 k-points, 5 steps) on 16 vCPUs (Intel Xeon), summing to 7.7 min.", "r²SCAN single point, 2 runs (8 atoms, 392 k-points, spin-polarised, light settings): 22 to 35 s each on 16 vCPUs (Intel Xeon).", "r²SCAN single point with band energies (4 atoms, 5,776 k-points, bands at 338 k-points, spin-polarised): 32 s on 16 vCPUs (Intel Xeon).", "r²SCAN single point with density of states (4 atoms, 2,646 k-points, spin-polarised): 21 s on 16 vCPUs (Intel Xeon).", "r²SCAN+SOC single point with density of states (4 atoms, 2,646 k-points): 94 s on 16 vCPUs (Intel Xeon).", "Together these used 4.8 vCPU-hours."]}}